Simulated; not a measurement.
{"film": "amorphous InGaZnO₄ of low density (4.75 g/cm³)", "defect": "an added water molecule", "series": "Water molecules in amorphous InGaZnO₄ of low density (4.75 g/cm³), from site to site", "method": "Plane-wave PAW DFT in our DFT code, at the one k-point (¼, ¼, ¼) and at the film's own fixed lattice. r²SCAN found the structures, with the middle of a smooth cutoff at 330 eV in the searches and then at 540 eV. HSE06, DD-PBE0 and HISS are single points at those structures, at 510 eV. DD-PBE0 has 1/ε∞ = 0.337 of exact exchange, by the film's calculated ε∞, and HISS is a double range-separated hybrid. An even number of electrons was relaxed without spin, and then tested for a lower magnetic state in r²SCAN, but not in the hybrids. \"HSE06, relaxed\" is no single point, but has each structure converged again in HSE06. At each charge DFT relaxed starting structures about the site. Where a first round of those gave a form of the wanted sort, with an even number of electrons, a learned potential proposed more. The lowest form of that sort was taken, which needn't be the lowest in the cell. Where hops were searched, it then settled, step by step, into any lower minimum that it reaches with its charge kept, either over less than 0.2 eV or, if that minimum is no hop away, by a way no higher than its lowest hop. The film wasn't annealed about it. Only the neutral molecule was searched, whole or split into two hydroxyls. For those, each H in turn was also tried on every O within 6 Å of the chosen one, so they needn't be neighbours. The first starts lay within about 3.5 Å of the chosen O, and were followed wherever they relaxed to. No dispersion correction was added, which would lower a molecule's energy in the film. Its turning and rattling are treated as harmonic vibrations, which is crude in a wide void. A formation energy counts from the free molecule at rest. The edges are from a 2×2×2 mesh through Γ. Electrons that spread over more than a quarter of the atoms are the band's, and give no value. Atoms' charges and spins, lengths and harmonic wavenumbers are r²SCAN's, the last with all but the defect's own atoms held. A free energy adds the ideal gases, those atoms' modes and an O₂'s spin states, less the chosen O's three modes for each O of the film that those atoms include or replace, and no other change in the film's vibrations or edges. To see whether the glass itself had relaxed, each of r²SCAN's forms was undone and relaxed, which can miss a gain. A form one hop away wasn't, and may include one. It's the end of a hop that was recorded, and others may end lower. In, Ga and Zn count as bonded to O, F or N within 2.65, 2.35 and 2.5 Å, and to Cl within 0.35 more. Two anions are bonded within 2.1 Å, or 2.3 with Cl. A metal's count of O leaves out an added O₂. Its bond to O is broken or made if it passes that length by 0.15 Å on both sides. Coordinates are in Å from the middle of the defect's anions, or from the O that has most of a lone hole, as are a form's distances to the chosen site and to other forms. The film's change leaves out any atom that is added or taken out, with its bonds.", "film's_making": "The film is modelled by 8 cubic, periodic and stoichiometric cells of 168 atoms, with no surface and no hydrogen of their own. A learned potential cooled each from a melt, at 10 K/ps from 1,900 to 700 K, in a swollen box that it then released, which left it less dense, with wider voids. r²SCAN relaxed the cells to zero pressure, though a cube keeps a shear stress of about 1 GPa, and aged them: it put a vacancy (neutral, and +2) or a proton at each O, or a hydride beside each metal atom, relaxed, undid that and relaxed again, and kept any form that was over 0.04 eV lower with no O–O or metal–metal bond. A wider search can still find lower ones. A sputtered or ALD film isn't made so, and its structure may differ.", "known_errors": "At 30 sites of ten such defects in three compositions, r²SCAN's search was repeated with up to twice the starts and other random shakes. Of their 55 forms, 51 kept their energy within 0.05 eV. The other four differed by 0.3 to 0.5 eV (20 to 35% of r²SCAN's mean gap), two each way, so a search can miss a lower form. In cells four times as large, relaxed again in r²SCAN at the lower cutoff and with no new search, 55 formation energies moved by 0.13 eV, and 39 levels by 0.12 (root mean squares; both about 9% of that gap). Those of charged added O, of two holes and of two trapped electrons moved by up to 0.5. At the same structures, 16 r²SCAN levels differed in VASP by 0.04 eV, and 47 formation energies by 0.08 (root mean squares; 3 and 6% of that gap).", "lab_check": "No energy or level of this defect in an amorphous film was compared with a measurement, so those and their trends with composition are unchecked. In crystals, the enthalpies of making Zn(OH)₂, GaOOH and In(OH)₃ from their metals' oxides and water vapour were compared with measured ones, at 298 K and with r²SCAN's harmonic modes. HSE06's were 20% off (0.14 eV for each H₂O; a root mean square), within our bar of 0.2 eV, DD-PBE0's 19%, HISS's 18% and r²SCAN's 6%. HSE06's changes between metals were off by 97% of the measured changes (0.2 eV), which misses our bar of 50%, mostly as it binds GaOOH's water too weakly. The other hybrids' were about as far off, and r²SCAN's by 25%.", "cell": {"atoms": "In24 Ga24 Zn24 O96", "side_Å": 13.84, "film's_density_g/cm³": 4.75}, "site": "cell 6, site 136, an O that was chosen beside its cell's widest void", "cell's_gap_eV": {"r²SCAN": 1.45, "HSE06": 2.57, "DD-PBE0": 4.1, "HISS": 3.4, "HSE06, relaxed": 2.64}, "charges": [{"charge": "0", "starting_structures": "147", "it_is": "two hydroxyls", "its_anions": [{"atom": "O", "its_metals_(and_how_many_O_each_has)": "Ga at 1.84 Å (4 O), In at 2.45 Å (5 O)", "Bader_charge_e": -1.28}, {"atom": "O", "its_metals_(and_how_many_O_each_has)": "Zn at 1.92 Å (4 O), In at 2.25 Å (6 O)", "Bader_charge_e": -1.24}], "hydrogen": [{"nearest_O_Å": 0.961, "next_O_Å": 3.22, "between_those_O_Å": 2.78, "nearest_O's_metals": "Zn at 1.92 Å (4 O), In at 2.25 Å (6 O)", "other_H_Å": 7.014, "Bader_charge_e": 0.58}, {"nearest_O_Å": 0.972, "next_O_Å": 2.28, "between_those_O_Å": 3.13, "nearest_O's_metals": "Ga at 1.84 Å (4 O), In at 2.45 Å (5 O)", "other_H_Å": 7.014, "Bader_charge_e": 0.61}], "from_the_chosen_site_Å": 3.46, "film's_change": {"furthest_move": "O by 0.54 Å", "move_over_0.5_Å": "1 O", "bonds_broken": "1 In–O"}, "its_own_atoms'_wavenumbers_cm⁻¹": [3829, 3638, 989, 725, 552, 531, 508, 441, 291, 228, 184, 166], "formation_energy_eV": {"r²SCAN": -1.55, "HSE06": -1.39, "DD-PBE0": -1.42, "HISS": -1.48, "HSE06, relaxed": -1.39}, "to_add_for_a_free_energy_eV": {"against": "0.01 bar of H₂O", "100 °C": 0.79}, "lowest_form_of_the_other_sort": {"it_is": "a whole molecule", "its_anions": [{"atom": "O", "its_metals_(and_how_many_O_each_has)": "Zn at 2.09 Å (4 O)", "Bader_charge_e": -1.25}], "hydrogen": [{"nearest_O_Å": 1.003, "next_O_Å": 1.72, "between_those_O_Å": 2.7, "nearest_O's_metals": "Zn at 2.09 Å (4 O)", "other_H_Å": 1.605, "Bader_charge_e": 0.65}, {"nearest_O_Å": 0.965, "next_O_Å": 3.03, "between_those_O_Å": 3.93, "nearest_O's_metals": "Zn at 2.09 Å (4 O)", "other_H_Å": 1.605, "Bader_charge_e": 0.62}], "from_the_chosen_site_Å": 4.82, "film's_change": {"furthest_move": "Zn by 0.38 Å"}, "atoms_within_3.5_Å_xyz": "O 0.00 0.00 0.00; H 0.32 0.72 0.56; H -0.33 -0.75 0.57; Zn -0.29 0.24 -2.06; O -0.84 -2.27 1.19; O -0.53 -1.72 -2.35; In 1.81 -1.81 -1.76; O 1.53 0.00 -2.72; In -1.16 -2.98 -0.84; O 0.98 -3.26 -0.54", "its_own_atoms'_wavenumbers_cm⁻¹": [3776, 2987, 1651, 819, 721, 316, 300, 169, 79], "formation_energy_eV": {"r²SCAN": -1.18, "HSE06": -1.02, "DD-PBE0": -1.02, "HISS": -1.05, "HSE06, relaxed": -1.02}, "to_add_for_a_free_energy_eV": {"against": "0.01 bar of H₂O", "100 °C": 0.77}}}], "two_hydroxyls_over_the_whole_molecule_eV": {"r²SCAN": -0.37, "HSE06": -0.36, "DD-PBE0": -0.4, "HISS": -0.43, "HSE06, relaxed": -0.37}, "note_on_the_runs": "A run of rough relaxations has up to four, with the time of all and the steps of the longest.", "run_times": ["rough r²SCAN relaxations of a search, in our DFT code, 40 runs (168 to 171 atoms): 81 to 5,494 s each on 4 vCPUs (AMD EPYC, Intel Xeon).", "relaxations with a learned potential, and not DFT (171 atoms): 6 s on one shared H100.", "r²SCAN relaxation and single point, in our DFT code, 3 runs (168 to 171 atoms): 246 to 822 s each on 8 vCPUs (Intel Xeon).", "single points in HSE06, DD-PBE0, HISS, with the search for lower states, in our DFT code, 2 runs (171 atoms): 52 to 53 s each on one H100.", "HSE06 relaxation and single point, in our DFT code, 3 runs (168 to 171 atoms): 25 to 34 s each on one H100.", "r²SCAN force constants by finite differences, in our DFT code, 3 runs (168 to 171 atoms): 599 to 2,230 s each on 8 vCPUs (AMD EPYC, Intel Xeon).", "the molecule H₂O in each method, with its modes, in our DFT code (3 atoms): 276 s on 8 vCPUs (Intel Xeon).", "rough r²SCAN relaxations of a search, in our DFT code (168 atoms): 63 s on 8 vCPUs (AMD EPYC).", "single points in HSE06, DD-PBE0, HISS, with the search for lower states, in our DFT code (168 atoms): 61 s on one H200.", "single points in r²SCAN, HSE06, DD-PBE0, HISS, with the search for lower states, in our DFT code (168 atoms): 139 s on one H200.", "single points in HSE06, with the search for lower states, in our DFT code (168 atoms): 41 s on one H200."]}